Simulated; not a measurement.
{"material": "CuPd(110) on MgF₂(101) (rutile structure)", "family": "metal films on oxides and halides", "design": {"metal": "CuPd(110)", "substrate": "MgF2(101)"}, "interface": "CuPd(110) on MgF₂(101) (rutile structure)", "metal_structure": "caesium chloride", "model": "A clean film on a clean face, at 0 K. It is strained to a common cell with at least six of its atoms to a layer, and never to a smaller one or a multiple of that, even where the two lattices match, so it usually meets the face at many different sites. The work of adhesion is the work to part them, or twice the metal's surface energy if that is less. The contact angle follows from it by the Young–Dupré equation.", "method": "r²SCAN+rVV10 with PAW at 450 eV, in the DFT code. The learned potential PET-MAD searched for the face's reconstruction and the film's placing, and DFT relaxed the lowest that it found, with the ceramic's lower half held and the film's outer layers rigid. There is no dipole correction. Each material's crystal and surface energy, and an insulator's band edges, were calculated once beforehand, and aren't among this design's timed runs.", "check_against_measurements": {"summary": "The work of adhesion was compared with published wetting, mostly read at second hand (Harding 1970, Ogino 1973, Li 1992, Gladkikh 2015, and others). Nearly all is of liquid drops, whose works were divided by 0.78, the median ratio of the liquids' measured tensions to the calculated surface energies. On 46 pairs, changes were 0.73 J/m² off, against 0.84 for predicting none, but changes of substrate alone were no better than predicting none, and Fe, Co and Ni on silica came out about 1 J/m² too low. So the least change is supported only for a change of metal. A single contact angle, fitted to all pairs, does better, at 0.60. Pairs that reacted in the laboratory were left out, though some are allowed here, such as Ti on MgO. The angle was not scored, and the height and the barrier are unchecked. Three pairs that were found later, on Y₂O₃ and BaTiO₃, were missed by 0.4 to 0.6 J/m², and leave those figures nearly as they are. Only 16 of the listed crystals were compared, so the rest are unchecked, as are films of Sb, Bi and compounds.", "properties": {"work of adhesion": {"bar": "missed, with an error in a change of 0.73 J/m² where at most 0.45 was allowed, and 73% of signs right where 80% were needed", "least_change_taken_as_resolved": "0.8 J/m²"}}, "failed": {"a work of adhesion's change between two substrates": "an error in a change of 0.68 J/m², against a bar of 0.45 and 0.60 for predicting no change"}}, "warnings": ["The film is perfectly ordered, and none of its elements is let gather at a face. Its contact angle is only formal."], "work_of_adhesion_J_per_m2": 0.56, "work_to_part_J_per_m2": 0.56, "work_to_part_before_sides_relax_J_per_m2": 0.61, "work_to_part_by_PET_MAD_J_per_m2": 0.33, "contact_angle_degrees": 136, "metal_surface_energy_J_per_m2": 1.95, "ceramic_surface_energy_mean_of_both_faces_J_per_m2": 1.01, "first_layer_above_highest_ceramic_atom_angstrom": 2.26, "first_layer_to_nearest_ceramic_atom": {"Cu–F": {"least_angstrom": 2.29, "mean_angstrom": 2.75}, "Cu–Mg": {"least_angstrom": 3.13, "mean_angstrom": 3.3}, "Pd–F": {"least_angstrom": 2.38, "mean_angstrom": 2.78}, "Pd–Mg": {"least_angstrom": 3.1, "mean_angstrom": 3.38}}, "in_the_top_angstrom_of_a_cell_of_the_bare_face": "2 F and 2 Mg", "area_angstrom2": 101.6, "film_principal_strains": [0.0331, -0.0119], "angle_as_laid_between_film_shortest_in_plane_bond_and_face_shortest_repeat_degrees": 40.6, "k_mesh": [4, 2, 1], "electron_barrier_with_HSE06_edges_eV": 3.61, "ceramic_HSE06_gap_on_its_mesh_eV": 9.54, "barrier_range_over_the_middle_atoms_eV": 0.18, "barrier_definition": "The bulk's HSE06 conduction edge, lined up on the electrostatic potential at the slab's middle atoms, less the slab's r²SCAN+rVV10 Fermi level. The range is the span of those atoms' line-ups. That span is between single sites of a thin, relaxed slab, and isn't the mean's error. In 173 test designs the innermost atoms alone moved the mean by at most about 0.25 eV.", "bulk_HSE06_and_r2SCAN_edges_seconds_on_16_CPUs": 7, "crystals": ["CuPd is indexed in Pm-3m, with a = 2.966 Å, as DFT relaxed it. It started from the Crystallography Open Database's entry 9008813, which PET-MAD relaxed first."], "structure_relaxed_by_PET_MAD": {"cell_angstrom": [[-5.516, 4.604, 0.0], [-11.033, -9.209, 0.0], [0.0, 0.0, 28.653]], "elements": ["F", "F", "F", "F", "F", "F", "F", "F", "Mg", "Mg", "Mg", "Mg", "Mg", "Mg", "Mg", "Mg", "F", "F", "F", "F", "F", "F", "F", "F", "F", "F", "F", "F", "F", "F", "F", "F", "Mg", "Mg", "Mg", "Mg", "Mg", "Mg", "Mg", "Mg", "F", "F", "F", "F", "F", "F", "F", "F", "F", "F", "F", "F", "F", "F", "F", "F", "Mg", "Mg", "Mg", "Mg", "Mg", "Mg", "Mg", "Mg", "F", "F", "F", "F", "F", "F", "F", "F", "F", "F", "F", "F", "F", "F", "F", "F", "Mg", "Mg", "Mg", "Mg", "Mg", "Mg", "Mg", "Mg", "F", "F", "F", "F", "F", "F", "F", "F", "Pd", "Pd", "Pd", "Pd", "Pd", "Pd", "Pd", "Pd", "Cu", "Cu", "Cu", "Cu", "Cu", "Cu", "Cu", "Cu", "Pd", "Pd", "Pd", "Pd", "Pd", "Pd", "Pd", "Pd", "Cu", "Cu", "Cu", "Cu", "Cu", "Cu", "Cu", "Cu", "Pd", "Pd", "Pd", "Pd", "Pd", "Pd", "Pd", "Pd", "Cu", "Cu", "Cu", "Cu", "Cu", "Cu", "Cu", "Cu", "Pd", "Pd", "Pd", "Pd", "Pd", "Pd", "Pd", "Pd", "Cu", "Cu", "Cu", "Cu", "Cu", "Cu", "Cu", "Cu"], "positions_angstrom": [[-10.035, -1.383, 5.502], [-10.035, -5.987, 5.502], [-4.519, 3.222, 5.502], [-4.519, -1.383, 5.502], [-7.276, -0.919, 5.5], [-7.276, -5.523, 5.5], [-12.792, -5.523, 5.5], [-1.76, -0.919, 5.5], [-6.055, -2.17, 6.284], [-11.571, -2.17, 6.284], [-11.571, -6.774, 6.284], [-6.055, 2.434, 6.284], [-8.812, -4.739, 6.286], [-14.328, -4.739, 6.286], [-3.295, -0.135, 6.286], [-8.812, -0.135, 6.286], [-7.694, -3.202, 6.948], [-13.21, -3.202, 6.948], [-2.177, 1.402, 6.948], [-7.694, 1.402, 6.948], [-10.452, -3.704, 6.948], [-10.452, -8.308, 6.948], [-4.936, 0.9, 6.948], [-4.936, -3.704, 6.948], [-6.182, -1.396, 8.078], [-11.699, -1.396, 8.078], [-11.699, -6.0, 8.078], [-6.182, 3.208, 8.078], [-8.939, -0.907, 8.079], [-8.939, -5.511, 8.079], [-14.456, -5.511, 8.079], [-3.423, -0.907, 8.079], [-7.782, -2.331, 8.786], [-13.298, -2.331, 8.786], [-13.298, -6.935, 8.786], [-7.782, 2.274, 8.786], [-10.54, -4.577, 8.784], [-16.056, -4.577, 8.784], [-5.024, 0.027, 8.784], [-10.54, 0.027, 8.784], [-9.373, -3.21, 9.56], [-9.373, -7.815, 9.56], [-3.857, 1.394, 9.56], [-3.857, -3.21, 9.56], [-6.615, -3.696, 9.56], [-12.131, -3.696, 9.56], [-1.098, 0.908, 9.56], [-6.615, 0.908, 9.56], [-7.832, -1.418, 10.588], [-7.822, -6.03, 10.594], [-13.343, -6.026, 10.592], [-2.314, -1.42, 10.585], [-10.588, -0.878, 10.589], [-10.581, -5.487, 10.595], [-5.069, 3.719, 10.587], [-5.073, -0.876, 10.585], [-9.449, -2.29, 11.328], [-9.435, -6.9, 11.336], [-3.928, 2.314, 11.333], [-3.934, -2.283, 11.325], [-6.686, -4.611, 11.331], [-12.198, -4.618, 11.335], [-1.166, -0.017, 11.329], [-6.691, -0.005, 11.325], [-5.55, -3.174, 12.062], [-11.065, -3.182, 12.07], [-11.043, -7.806, 12.072], [-5.54, 1.412, 12.077], [-8.307, -3.721, 12.062], [-13.813, -3.729, 12.082], [-2.779, 0.885, 12.057], [-8.305, 0.901, 12.061], [-9.524, -1.412, 13.166], [-9.497, -6.042, 13.2], [-3.994, 3.172, 13.185], [-4.009, -1.402, 13.17], [-6.765, -0.86, 13.162], [-6.752, -5.464, 13.191], [-12.251, -5.497, 13.184], [-1.252, -0.902, 13.173], [-5.656, -2.338, 13.842], [-11.162, -2.356, 13.854], [-11.136, -6.99, 13.853], [-5.651, 2.225, 13.866], [-8.398, -4.519, 13.854], [-13.893, -4.562, 13.869], [-2.887, 0.069, 13.836], [-8.424, 0.074, 13.833], [-7.242, -3.126, 14.576], [-12.728, -3.191, 14.592], [-1.674, 1.384, 14.552], [-7.215, 1.367, 14.613], [-9.965, -3.69, 14.574], [-9.971, -8.367, 14.61], [-4.432, 0.911, 14.614], [-4.476, -3.692, 14.556], [-14.539, 0.421, 16.892], [-10.364, 1.578, 16.872], [-17.994, -3.581, 16.886], [-13.845, -2.407, 16.845], [-9.698, -1.281, 16.887], [-22.084, -4.787, 16.851], [-17.298, -6.426, 16.902], [-13.139, -5.332, 16.898], [-16.257, -1.55, 16.897], [-12.11, -0.461, 16.86], [-19.693, -5.622, 16.893], [-15.556, -4.468, 16.765], [-11.438, -3.293, 16.904], [-12.803, 2.46, 16.792], [-18.964, -8.489, 16.867], [-20.415, -2.694, 16.822], [-16.603, -0.138, 18.984], [-12.466, 1.017, 18.932], [-20.059, -4.154, 18.953], [-15.9, -3.032, 18.937], [-11.766, -1.85, 18.973], [-7.623, -0.733, 18.932], [-19.344, -7.05, 18.975], [-15.226, -5.874, 18.918], [-14.188, -1.013, 18.944], [-10.039, 0.158, 18.96], [-17.644, -5.0, 18.962], [-13.487, -3.856, 18.938], [-14.879, 1.878, 18.956], [-21.76, -6.198, 18.936], [-16.945, -7.923, 18.934], [-18.324, -2.166, 18.969], [-14.525, 0.44, 21.055], [-10.387, 1.591, 21.055], [-17.972, -3.589, 21.055], [-13.835, -2.438, 21.055], [-9.698, -1.287, 21.055], [-22.11, -4.74, 21.055], [-17.283, -6.467, 21.055], [-13.146, -5.316, 21.055], [-16.248, -1.575, 21.055], [-12.111, -0.424, 21.055], [-19.696, -5.603, 21.055], [-15.559, -4.452, 21.055], [-11.422, -3.301, 21.055], [-12.801, 2.454, 21.055], [-19.007, -8.481, 21.055], [-20.386, -2.726, 21.055], [-16.593, -0.136, 23.152], [-12.456, 1.015, 23.152], [-20.041, -4.165, 23.152], [-15.904, -3.014, 23.152], [-11.766, -1.862, 23.152], [-7.629, -0.712, 23.152], [-19.351, -7.042, 23.152], [-15.214, -5.891, 23.152], [-14.18, -0.999, 23.153], [-10.043, 0.152, 23.153], [-17.628, -5.028, 23.153], [-13.49, -3.877, 23.153], [-14.869, 1.878, 23.153], [-21.765, -6.179, 23.153], [-16.938, -7.906, 23.153], [-18.317, -2.15, 23.153]]}, "structure_relaxed_by_DFT": {"cell_angstrom": [[-5.516, 4.604, 0.0], [-11.033, -9.209, 0.0], [0.0, 0.0, 28.653]], "elements": ["F", "F", "F", "F", "F", "F", "F", "F", "Mg", "Mg", "Mg", "Mg", "Mg", "Mg", "Mg", "Mg", "F", "F", "F", "F", "F", "F", "F", "F", "F", "F", "F", "F", "F", "F", "F", "F", "Mg", "Mg", "Mg", "Mg", "Mg", "Mg", "Mg", "Mg", "F", "F", "F", "F", "F", "F", "F", "F", "F", "F", "F", "F", "F", "F", "F", "F", "Mg", "Mg", "Mg", "Mg", "Mg", "Mg", "Mg", "Mg", "F", "F", "F", "F", "F", "F", "F", "F", "F", "F", "F", "F", "F", "F", "F", "F", "Mg", "Mg", "Mg", "Mg", "Mg", "Mg", "Mg", "Mg", "F", "F", "F", "F", "F", "F", "F", "F", "Pd", "Pd", "Pd", "Pd", "Pd", "Pd", "Pd", "Pd", "Cu", "Cu", "Cu", "Cu", "Cu", "Cu", "Cu", "Cu", "Pd", "Pd", "Pd", "Pd", "Pd", "Pd", "Pd", "Pd", "Cu", "Cu", "Cu", "Cu", "Cu", "Cu", "Cu", "Cu", "Pd", "Pd", "Pd", "Pd", "Pd", "Pd", "Pd", "Pd", "Cu", "Cu", "Cu", "Cu", "Cu", "Cu", "Cu", "Cu", "Pd", "Pd", "Pd", "Pd", "Pd", "Pd", "Pd", "Pd", "Cu", "Cu", "Cu", "Cu", "Cu", "Cu", "Cu", "Cu"], "positions_angstrom": [[-10.035, -1.383, 5.502], [-10.035, -5.987, 5.502], [-4.519, 3.222, 5.502], [-4.519, -1.383, 5.502], [-7.276, -0.919, 5.5], [-7.276, -5.523, 5.5], [-12.792, -5.523, 5.5], [-1.76, -0.919, 5.5], [-6.055, -2.17, 6.284], [-11.571, -2.17, 6.284], [-11.571, -6.774, 6.284], [-6.055, 2.434, 6.284], [-8.812, -4.739, 6.286], [-14.328, -4.739, 6.286], [-3.295, -0.135, 6.286], [-8.812, -0.135, 6.286], [-7.694, -3.202, 6.948], [-13.21, -3.202, 6.948], [-2.177, 1.402, 6.948], [-7.694, 1.402, 6.948], [-10.452, -3.704, 6.948], [-10.452, -8.308, 6.948], [-4.936, 0.9, 6.948], [-4.936, -3.704, 6.948], [-6.182, -1.396, 8.078], [-11.699, -1.396, 8.078], [-11.699, -6.0, 8.078], [-6.182, 3.208, 8.078], [-8.939, -0.907, 8.079], [-8.939, -5.511, 8.079], [-14.456, -5.511, 8.079], [-3.423, -0.907, 8.079], [-7.782, -2.331, 8.786], [-13.298, -2.331, 8.786], [-13.298, -6.935, 8.786], [-7.782, 2.274, 8.786], [-10.54, -4.577, 8.784], [-16.056, -4.577, 8.784], [-5.024, 0.027, 8.784], [-10.54, 0.027, 8.784], [-9.373, -3.21, 9.56], [-9.373, -7.815, 9.56], [-3.857, 1.394, 9.56], [-3.857, -3.21, 9.56], [-6.615, -3.696, 9.56], [-12.131, -3.696, 9.56], [-1.098, 0.908, 9.56], [-6.615, 0.908, 9.56], [-7.835, -1.417, 10.575], [-7.826, -6.028, 10.583], [-13.346, -6.026, 10.578], [-2.317, -1.417, 10.573], [-10.59, -0.878, 10.578], [-10.584, -5.488, 10.583], [-5.075, 3.719, 10.576], [-5.078, -0.876, 10.573], [-9.446, -2.291, 11.332], [-9.435, -6.901, 11.342], [-3.929, 2.316, 11.341], [-3.933, -2.279, 11.331], [-6.686, -4.612, 11.336], [-12.198, -4.621, 11.341], [-1.166, -0.014, 11.339], [-6.692, -0.004, 11.331], [-5.562, -3.159, 12.038], [-11.076, -3.166, 12.044], [-11.05, -7.794, 12.066], [-5.547, 1.421, 12.066], [-8.311, -3.729, 12.054], [-13.822, -3.743, 12.062], [-2.79, 0.874, 12.048], [-8.314, 0.89, 12.046], [-9.521, -1.417, 13.149], [-9.488, -6.044, 13.177], [-4.001, 3.181, 13.161], [-4.021, -1.397, 13.152], [-6.771, -0.862, 13.144], [-6.744, -5.45, 13.178], [-12.252, -5.494, 13.166], [-1.259, -0.902, 13.155], [-5.668, -2.337, 13.829], [-11.162, -2.352, 13.841], [-11.129, -6.976, 13.862], [-5.659, 2.237, 13.865], [-8.395, -4.526, 13.861], [-13.899, -4.563, 13.864], [-2.893, 0.061, 13.841], [-8.428, 0.066, 13.831], [-7.254, -3.116, 14.562], [-12.739, -3.174, 14.537], [-1.68, 1.39, 14.507], [-7.234, 1.379, 14.57], [-9.99, -3.716, 14.522], [-9.978, -8.37, 14.586], [-4.429, 0.935, 14.586], [-4.491, -3.694, 14.504], [-14.554, 0.412, 16.879], [-10.36, 1.569, 16.852], [-18.004, -3.591, 16.846], [-13.85, -2.402, 16.836], [-9.704, -1.291, 16.87], [-22.097, -4.799, 16.842], [-17.298, -6.431, 16.892], [-13.15, -5.34, 16.885], [-16.268, -1.565, 16.892], [-12.113, -0.443, 16.85], [-19.698, -5.63, 16.884], [-15.558, -4.464, 16.765], [-11.45, -3.311, 16.877], [-12.814, 2.435, 16.777], [-18.963, -8.49, 16.854], [-20.426, -2.709, 16.81], [-16.607, -0.136, 18.948], [-12.464, 1.016, 18.904], [-20.056, -4.156, 18.919], [-15.901, -3.039, 18.91], [-11.766, -1.863, 18.93], [-7.625, -0.737, 18.896], [-19.345, -7.06, 18.942], [-15.223, -5.883, 18.888], [-14.187, -1.013, 18.917], [-10.044, 0.15, 18.931], [-17.642, -5.002, 18.926], [-13.494, -3.861, 18.911], [-14.875, 1.873, 18.929], [-21.76, -6.202, 18.906], [-16.941, -7.928, 18.908], [-18.32, -2.177, 18.933], [-14.525, 0.435, 21.003], [-10.388, 1.586, 21.003], [-17.973, -3.594, 21.003], [-13.835, -2.443, 21.003], [-9.698, -1.292, 21.003], [-22.11, -4.745, 21.003], [-17.283, -6.472, 21.003], [-13.146, -5.321, 21.003], [-16.249, -1.58, 21.003], [-12.112, -0.428, 21.003], [-19.696, -5.608, 21.003], [-15.559, -4.457, 21.003], [-11.422, -3.306, 21.003], [-12.801, 2.449, 21.003], [-19.007, -8.486, 21.003], [-20.386, -2.731, 21.003], [-16.594, -0.141, 23.1], [-12.456, 1.01, 23.1], [-20.041, -4.17, 23.1], [-15.904, -3.018, 23.1], [-11.767, -1.867, 23.1], [-7.63, -0.716, 23.1], [-19.352, -7.047, 23.1], [-15.214, -5.896, 23.1], [-14.18, -1.004, 23.1], [-10.043, 0.147, 23.1], [-17.628, -5.033, 23.1], [-13.491, -3.882, 23.1], [-14.87, 1.874, 23.1], [-21.765, -6.184, 23.1], [-16.938, -7.91, 23.1], [-18.317, -2.155, 23.1]]}, "run_times": ["search of a film's placings with PET-MAD (160 atoms): 52 s on 16 vCPUs (AMD EPYC).", "r²SCAN+rVV10 relaxation of a slab, 5 runs (64 to 160 atoms): 81 to 436 s each on 16 vCPUs (AMD EPYC, Intel Xeon).", "r²SCAN+rVV10 levels of a slab (160 atoms): 171 s on 16 vCPUs (Intel Xeon)."]}